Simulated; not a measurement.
{"formula": "Li4RhH6", "space_group": "R-3c", "property": "relaxed structure and formation energy", "method": {"name": "r²SCAN", "program": "dft", "known_error": "On compounds other than oxides and halides in our tests, it missed measured formation enthalpies by 0.06 eV per atom and volumes by 1.6% on average. Its competing phases and elements may have used any of our builds. Put on one zero, their energies agreed within 0.13 meV per atom in nine of ten, but about one magnetic run in fifty ended in another state."}, "notes": ["A learned potential took the relaxation's first steps, and DFT finished it. No distortion of lower symmetry was looked for, except any that an order of spins or orbitals brings, so the crystal may be unstable against one.", "The hull is built from a list of measured and predicted phases of these elements, in the same method. Most of those were relaxed by a learned potential and then loosely by DFT, which in a few left the potential's cell as it was.", "In our tests the cohesive energies of 22 transition metals missed by 0.4 eV per atom on average, and a compound carries its elements' errors in proportion.", "The states at the Fermi level are averaged over about 0.1 eV.", "The formation energy leaves out zero-point energy, which matters with so much hydrogen.", "A label such as Li1 counts that element's sites, in the structure's order.", "The formation energy is relative to bcc Li, fcc Rh and H₂ molecules.", "Our list of phases has no other structure of this formula, so none was compared."], "values": {"formation_energy_eV_per_atom": -0.439, "energy_above_hull_meV_per_atom": 36, "cohesive_energy_eV_per_atom": 2.78, "band_gap_eV": 0.0, "states_at_fermi_level_per_eV_per_atom": 0.19, "unenhanced_sommerfeld_coefficient_mJ_per_K2_per_mol_of_atoms": 0.45, "density_g_per_cm3": 2.4, "volume_Å3_per_atom": 8.6, "magnetic_order": "none", "dimensions_of_bonding": 3, "is_polar": false, "nearest_neighbours_Å": {"Rh–H": 1.71, "Li–H": 2.03}, "neighbours": {"Li1": "6 H at 2.03 Å", "Li2": "8 H at 2.09 to 2.33 Å", "Rh": "6 H at 1.71 Å [RhH₆ octahedron]", "H": "1 Rh at 1.71 Å and 5 Li at 2.03 to 2.33 Å"}, "shortest_distances_of_other_pairs_Å": {"Li–Rh": 2.49, "Li–Li": 3.03}, "lowest_mixture_of_other_formulas": [{"formula": "Li3RhH6", "space_group": "Pnma", "share_of_atoms": 0.455, "formation_energy_eV_per_atom": -0.474, "structure_is_from": "the Materials Project"}, {"formula": "Li3RhH4", "space_group": "I4/mmm", "share_of_atoms": 0.364, "formation_energy_eV_per_atom": -0.477, "structure_is_from": "Alexandria"}, {"formula": "LiH", "space_group": "Fm-3m", "share_of_atoms": 0.182, "formation_energy_eV_per_atom": -0.468, "structure_is_from": "the Materials Project"}], "energy_above_that_mixture_meV_per_atom": 36}, "structure": {"cell": {"a": 8.118, "c": 9.945}, "sites": [["Li", "6a", 0, 0, 0.25], ["Li", "18e", 0.3792, 0, 0.25], ["Rh", "6b", 0, 0, 0], ["H", "36f", 0.042, 0.1877, 0.3997]], "relaxed_in": "r²SCAN", "before_relaxation": {"source": "a calculated one from the Alexandria database", "space_group": "R-3c", "cell": {"a": 8.062, "c": 9.913}, "sites": [["Li", "6a", 0, 0, 0.25], ["Li", "18e", 0.3736, 0, 0.25], ["Rh", "6b", 0, 0, 0], ["H", "36f", 0.043, 0.1907, 0.3985]]}}, "notes_on_the_results": {"notes": ["Through its 6 H, Li1 shares faces with 2 Rh, edges with 9 Li, and corners with 6 Li (Li–H–Li 168°). Through its 8 H, Li2 shares faces with 4 Li and 2 Rh, edges with 7 Li, and corners with 6 Li and 2 Rh. Through its 6 H, Rh shares faces with 8 Li, and corners with 6 Li.", "The relaxed crystal is itself among the listed phases, one from Alexandria.", "No lower state came from starting with parallel or opposed spins. The relaxation ended with a net 0.07 μB in its cell of 22 atoms, which counts as only a trace, so the final run had no spin.", "Its Fermi level lies about 1.0 eV above a gap of about 2.9 eV, with 2 electrons between them for every 22 atoms."]}, "run_times": {"relaxation_and_ground_state": ["The learned potential PET-MAD, first guess at the structure, which DFT may not use (22 atoms): 10 s on 4 vCPUs (AMD EPYC).", "r²SCAN single point, 3 runs (22 atoms): from 6 s (6×6×6 k-mesh, light settings) to 9 s (54 k-points, spin-polarised) on 4 vCPUs (Intel Xeon), summing to 22 s.", "r²SCAN single point, 7 runs: from 4 s (22 atoms, 196 k-points, spin-polarised, light settings) to 13 s (44 atoms, 108 k-points, spin-polarised, light settings) on 16 vCPUs (Intel Xeon), summing to 54 s.", "r²SCAN relaxation, 2 runs (22 atoms, 256 k-points, spin-polarised, 7 steps): 12 to 20 s each on 16 vCPUs (Intel Xeon).", "r²SCAN single point with band energies (22 atoms, 256 k-points, bands at 125 k-points): 7 s on 16 vCPUs (AMD EPYC).", "Together these used 27 vCPU-minutes."]}}